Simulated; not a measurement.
{"formula": "MgIn9Bi2", "space_group": "P4/mmm", "property": "Bader charges", "method": {"name": "r²SCAN, with Bader's analysis of the density", "program": "our DFT code", "known_error": "In our tests on over 100 crystals, our DFT code's and VASP's mean charges of an element differed by 0.01 e in the median, and by about 0.3 e at most, in perchlorates, where our DFT code's match a calculation with all the electrons."}, "notes": ["Sites are numbered by element in the order of the structure's list, and are given only where an element's atoms differ by 0.05 e or more.", "A Bader charge is not an oxidation state: in a salt it's usually smaller, and in an alloy it also counts how the atoms share the space.", "Our own script averages the atoms' charges, and gives any maximum of the density on a bond between two like atoms of a non-metal or metalloid to those atoms.", "Electrons between the atoms, as in an electride, count as an atom's unless the density has a maximum there.", "The values leave out spin–orbit coupling."], "structure": {"cell": {"a": 4.548, "c": 15.736}, "sites": [["Mg", "1a", 0, 0, 0], ["In", "1c", 0.5, 0.5, 0], ["In", "2e", 0, 0.5, 0.5], ["In", "2h", 0.5, 0.5, 0.3431], ["In", "4i", 0, 0.5, 0.1512], ["Bi", "2g", 0, 0, 0.3119]], "relaxed_in": "r²SCAN", "starting_structure": "a calculated one from the Alexandria database"}, "values": {"mean_charges_e": {"Mg": 1.38, "In": -0.1, "Bi": -0.25}, "charges_of_unlike_sites_e": {"In1": -0.57, "In2": 0.05, "In3": 0.14, "In4": -0.17}, "mean_basin_volumes_Å3": {"Mg": 9.1, "In": 27.8, "Bi": 32.9}}, "ground_state": {"method": "r²SCAN", "program": "our DFT code", "energy_above_hull_meV_per_atom": 96, "magnetic_order": "none"}, "run_times": {"this_property": ["Our DFT code, r²SCAN single point with Bader charges (12 atoms, 288 k-points): 33 s on 4 vCPUs (AMD EPYC)."]}}